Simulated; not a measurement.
{"formula": "Sr2Ag2Sn3", "space_group": "Cmcm", "property": "Mössbauer parameters", "of": {"nucleus": "119Sn"}, "method": {"name": "r²SCAN", "program": "dft", "known_error": "In our tests its isomer shifts missed 27 measured ones by 0.12 mm/s on average, and its splittings were typically a quarter off, and too large for tin(II)."}, "notes": ["The parameters are for atoms at rest. Velocities are for the γ ray of 23.87 keV. The splitting has the sign of eQVzz, for the excited level's tabulated quadrupole moment Q of −132 mb (Stone, IAEA, INDC(NDS)-0833, 2021). A site's number counts its element's sites in the structure's order.", "The isomer shift is against CaSnO₃ or SnO₂, from the density at the nucleus by a straight line that is fitted to the measured shifts of 27 sites. How well it ranks similar crystals hasn't been tested.", "Spin–orbit coupling is left out, which can move the gradients at and beside Sn. In our tests it moved some heavy elements' by next to nothing, and Bi's in Bi₂Se₃ by over half.", "Where the asymmetry is near 1, the signs and Vzz's axis say little."], "structure": {"cell": {"a": 4.856, "b": 20.894, "c": 7.629}, "sites": [["Sr", "4c", 0, 0.0558, 0.25], ["Sr", "4c", 0, 0.8388, 0.25], ["Ag", "8f", 0, 0.3094, 0.5608], ["Sn", "4c", 0, 0.2244, 0.25], ["Sn", "8f", 0, 0.4366, 0.0655]], "relaxed_in": "r²SCAN", "starting_structure": "a calculated one from the Alexandria database"}, "values": {"sites": {"Sn1": {"isomer_shift_mm_per_s": 1.92, "quadrupole_splitting_mm_per_s": -0.89, "Vzz_1e21_V_per_m2": 10.1, "asymmetry": 0.66, "Vzz_axis": "along c"}, "Sn2": {"isomer_shift_mm_per_s": 2.01, "quadrupole_splitting_mm_per_s": 0.53, "Vzz_1e21_V_per_m2": -5.68, "asymmetry": 0.87, "Vzz_axis": "along a"}}, "mean_isomer_shift_mm_per_s": 1.98}, "ground_state": {"method": "r²SCAN", "program": "dft", "energy_above_hull_meV_per_atom": 9, "magnetic_order": "none"}, "notes_on_the_results": {"notes": ["By Löwdin's projections, Sn1's valence shell holds 1.47 s and 3.27 p electrons, of which the p orbital along the axis of Vzz holds 1.01 electrons, and the two across it 1.13 each on average; Sn2's valence shell holds 1.35 s and 2.94 p electrons, of which the p orbital along the axis of Vzz holds 1.09 electrons, and the two across it 0.92 each on average. These counts move charge from anions to cations, so they compare only between sites with like neighbours, and to about 0.03 electron. In our tests an imbalance of under 0.2 electron followed the gradient poorly. In a few test crystals an s electron was worth about +3.6 mm/s of shift, and a p electron −0.4."]}, "run_times": {"this_property": ["r²SCAN single point with electric field gradients, 2 runs (14 atoms): 14 s (240 k-points) and 25 s (560 k-points) on 16 vCPUs (AMD EPYC).", "r²SCAN single point (14 atoms, 240 k-points): 19 s on 16 vCPUs (AMD EPYC).", "Together these used 15 vCPU-minutes."]}}